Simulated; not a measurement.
{"formula": "Sr2BiNiO6", "space_group": "I4/m", "property": "dielectric response", "method": {"name": "PBEsol+U (U = 6.2 eV on Ni) perturbation theory, at 0 K, in its magnetic order", "program": "dft", "known_error": "In our tests of PBEsol on magnetic insulators, nearly all with a U, the electronic permittivity was typically 17% above the measured one (17 crystals, whose mean errors ran from 5 to 40%), and the static one typically 15% off, mostly too high, and at worst by about 43% (19, many measured at room temperature)."}, "notes": ["The indices and the reflectance, at normal incidence, hold well below the gap and above the vibrations, and the polarisability is by Clausius and Mossotti's relation. A single permittivity is a mean over directions, and the single index and the reflectance follow from the mean electronic permittivity. The principal indices are listed lowest first, and the birefringence is their spread.", "Tensors have x along a and y in the plane of a and b, and a Born tensor is that of the atom at its site's listed position, with a row for each direction of the field. An element's sites are numbered in the structure's order.", "The listed frequencies are harmonic, at Γ and transverse, with each degenerate set given once. Stability away from Γ wasn't calculated.", "The remaining notes are on the crystal's structure and ground state.", "In our tests on oxides, the gap in r²SCAN with a U missed measured ones by 0.5 eV on average, and was about as often too wide as too narrow.", "r²SCAN+U can choose the wrong magnetic order, or give one to a crystal that really has none."], "caution": "Some of these results are doubtful; see the notes after them.", "structure": {"cell": {"a": 5.524, "c": 8.447}, "sites": [["Sr", "4d", 0, 0.5, 0.25], ["Bi", "2a", 0, 0, 0], ["Ni", "2b", 0, 0, 0.5], ["O", "4e", 0, 0, 0.2448], ["O", "8h", 0.2052, 0.322, 0]], "relaxed_in": "r²SCAN+U (U = 2.4 eV on Ni)", "starting_structure": "a calculated one from the Alexandria database"}, "values": {"static_permittivity": 24.9, "electronic_permittivity": 11.6, "ionic_permittivity": 13.3, "refractive_index": 3.41, "principal_refractive_indices": [3.027, 3.582, 3.582], "birefringence": 0.555, "reflectance_below_the_gap": 0.298, "electronic_polarisability_Å3_per_formula_unit": 24.0, "static_permittivity_tensor": [[28.2, 0, 0], [0, 28.2, 0], [0, 0, 18.3]], "electronic_permittivity_tensor": [[12.8, 0, 0], [0, 12.8, 0], [0, 0, 9.16]], "born_charges_e": [{"site": "Sr", "mean": 2.55, "tensor": [[2.42, -0.03, 0], [0.03, 2.42, 0], [0, 0, 2.8]]}, {"site": "Bi", "mean": 5.78, "tensor": [[7.02, 2.11, 0], [-2.11, 7.02, 0], [0, 0, 3.31]]}, {"site": "Ni", "mean": 2.5, "tensor": [[2.39, -1.53, 0], [1.53, 2.39, 0], [0, 0, 2.7]]}, {"site": "O1", "mean": -2.12, "tensor": [[-1.85, -0.15, 0], [0.15, -1.85, 0], [0, 0, -2.68]]}, {"site": "O2", "mean": -2.28, "tensor": [[-3.19, -1.33, 0], [-1.23, -2.09, 0], [0, 0, -1.56]]}], "infrared_active_frequencies_cm-1": [128, 162, 200, 205, 225, 257, 352, 534, 564], "permittivity_that_each_adds": [2.38, 0.4, 3.12, 0.28, 3.01, 2.1, 0.24, 0.27, 1.46], "other_optical_frequencies_cm-1": [73, 143, 147, 261, 265, 314, 388, 453, 498, 582], "highest_polar_longitudinal_frequency_cm-1": 617}, "ground_state": {"method": "r²SCAN+U", "program": "dft", "energy_above_hull_meV_per_atom": 57, "magnetic_order": "ferromagnetic"}, "notes_on_the_results": {"notes": ["In r²SCAN+U the gap is under 0.3 eV, so the crystal was relaxed again in PBEsol+U, with a U of 6.2 eV on Ni. These results are for that crystal, and the structure that is given is the one from which it began. The new cell is 0.1% smaller, and its gap on the k-mesh is 0.23 eV.", "The k-mesh may be coarse for the vibrations. It wasn't refined further, since a small error in their forces would change the static permittivity by under 4%.", "The least direct gap is only 0.44 eV in PBEsol+U, whose gaps are usually too narrow, and spin–orbit coupling is left out, so the electronic permittivity and the figures that follow from it may be far off.", "Of the 13.3 that the ions add to the mean permittivity, 3.12 comes from the vibration at 200 cm⁻¹ (kinetic energy 90% O), 3.01 from that at 225 cm⁻¹ (42% O, 32% Ni and 25% Bi) and 2.38 from that at 128 cm⁻¹ (66% Sr and 22% Bi). The polar vibrations' mean frequency, weighted by what each adds and taken over inverse squares, is 196 cm⁻¹.", "The lowest optical vibration's kinetic energy is 82% O and 18% Sr, and the highest one's 100% O.", "The structure's symmetry forbids piezoelectricity.", "A separate calculation in HSE06, on the structure that is given, gave a mean electronic permittivity of 6.48. HSE06 was usually the nearer to measurement in our tests on magnets, so this record's electronic permittivity and indices may be too high by more than its known error says. But with so narrow a gap HSE06's can be far off too.", "The remaining notes are on the crystal's structure and ground state.", "The gap depends on the magnetic order: on the k-points of the final runs in r²SCAN+U, an order with opposed spins at +1.9 meV per Ni has a gap about 0.5 eV wider than the given order's."]}, "run_times": {"this_property": ["PBEsol+U single point, 6 runs (10 atoms, spin-polarised): from 7 s (4×4×4 k-mesh, light settings) to 31 s (8×8×8 k-mesh) on 4 vCPUs (Intel Xeon), summing to 89 s.", "PBEsol+U search for the lowest filling of the orbitals, 2 runs (10 atoms, 3×3×3 k-mesh, spin-polarised, light settings): 7 to 23 s each on 4 vCPUs (Intel Xeon).", "PBEsol+U relaxation (10 atoms, 144 k-points, spin-polarised, 6 steps): 37 s on 4 vCPUs (Intel Xeon).", "PBEsol+U single point with band energies (10 atoms, 300 k-points, bands at 150 k-points, spin-polarised): 6 s on 16 vCPUs (AMD EPYC).", "PBEsol+U single point with band energies, 2 runs (10 atoms, 300 k-points, spin-polarised): 20 s (bands at 19 k-points) and 22 s (bands at 30 k-points) on 4 vCPUs (Intel Xeon).", "PBEsol+U DFPT Γ-point phonons, permittivity and Born charges with their ground state (10 atoms, 300 k-points, further k-points of its own for the field's response, spin-polarised): 53 s on 16 vCPUs (AMD EPYC).", "Together these used 29 vCPU-minutes."]}}